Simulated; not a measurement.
{"formula": "NiPd2Pt3", "space_group": "C2/c", "property": "orbital make-up of the electronic states", "method": {"name": "r²SCAN, with Löwdin's projections of the states", "program": "our DFT code", "known_error": "In our tests on 61 crystals, our DFT code and VASP agreed within 0.05 eV on a centre and 1 point on a share nine times in ten, but another choice of orbitals often changes a share by 10 to 60% of itself, and typically moves a centre by 0.1 eV, or by 0.3 for an early metal's d and 0.7 for a metal's p."}, "notes": ["Our DFT code projects the states on free atoms' orbitals, made orthogonal by Löwdin's method, and our own script averages over energy, so counts and shares are approximate.", "A shell's centre is the mean energy of the middle 80% of its filled states, over all its element's atoms, and its marks are the means around their 10% and 90% points. Its count includes its share of the bonds, so a formally empty shell has one too.", "Energies are from the Fermi level, and states are counted down to −12 eV. A shell may have gaps between its marks, so its centre is a mean and needn't be a level. Weight in a distant band can pull a mark far out, and the centre too.", "Densities of states are of both spins, and are converged to about 5%, except beside narrow peaks and in dips. Those at the Fermi level are averaged over about 0.1 eV, so beside a steep edge they take in its tail.", "The rest of the states lies in shells that aren't named, such as most elements' outer s, or in no orbital, as between the atoms. Most metals' empty p shells aren't projected on, so their neighbours' counts and shares take in part of that weight.", "These states are calculated without spin–orbit coupling, which would split Pt 5d.", "The remaining notes are on the crystal's structure and ground state.", "r²SCAN can give a metal moments that are too large, or that the real one lacks, and can choose the wrong order."], "structure": {"cell": {"a": 13.344, "b": 5.496, "c": 4.777, "beta": 90.03}, "sites": [["Ni", "4e", 0, 0.1289, 0.25], ["Pd", "8f", 0.1628, 0.1211, 0.5786], ["Pt", "4e", 0, 0.6346, 0.25], ["Pt", "8f", 0.164, 0.373, 0.081]], "relaxed_in": "r²SCAN", "starting_structure": "a calculated one from the Alexandria database"}, "values": {"filled_shells": {"Ni 3d": {"electrons_per_atom": 8.6, "centre_eV": -2.48, "lower_mark_eV": -4.5, "upper_mark_eV": -0.8}, "Pd 4d": {"electrons_per_atom": 9.3, "centre_eV": -2.95, "lower_mark_eV": -5.4, "upper_mark_eV": -0.8}, "Pt 5d": {"electrons_per_atom": 9.0, "centre_eV": -3.32, "lower_mark_eV": -5.8, "upper_mark_eV": -0.7}}, "states_at_the_fermi_level_per_eV_per_atom": 1.08, "mean_states_per_eV_per_atom_in_ranges_from_the_fermi_level": {"−1.5 to 0 eV": 1.4, "−0.3 to 0 eV": 1.19, "0 to 0.3 eV": 0.96, "0 to 1.5 eV": 0.57}, "shares_at_the_fermi_level_percent": {"Pt 5d": 51, "Pd 4d": 29, "Ni 3d": 13, "the rest": 7}, "states_at_the_fermi_level_per_eV_per_atom_of_its_element": {"Ni 3d": 0.85, "Pd 4d": 0.93, "Pt 5d": 1.11}}, "ground_state": {"method": "r²SCAN", "program": "our DFT code", "energy_above_hull_meV_per_atom": 44, "magnetic_order": "ferromagnetic"}, "notes_on_the_results": {"notes": ["Within 1.5 eV of the Fermi level the density of states, per eV and atom and averaged over about 0.1 eV, is highest (1.67) at the lower end of that range. Within 1.5 eV of the Fermi level it is lowest (0.26) at +1.30 eV."]}, "run_times": {"this_property": ["Our DFT code, r²SCAN single point with density of states (12 atoms, 392 k-points, 2,366-point k-mesh for the density of states, spin-polarised): 4.0 min on 16 vCPUs (Intel Xeon)."]}}